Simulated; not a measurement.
{"formula": "C17H18N2O", "space_group": "P-1", "property": "band gap", "method": {"name": "HSE06, without phonons or spin–orbit coupling, but for the values that name the coupling", "program": "dft", "known_error": ""}, "notes": ["Coordinates of k are in the reciprocal axes of the conventional cell."], "structure": {"cell": {"a": 8.938, "b": 9.042, "c": 9.631, "alpha": 75.06, "beta": 63.33, "gamma": 75.24}, "sites": [["C", "2i", -0.0073, 0.338, 0.1729], ["C", "2i", 0.033, 0.0784, 0.3079], ["C", "2i", 0.0598, 0.8062, 0.762], ["C", "2i", 0.0931, 0.2463, 0.7635], ["C", "2i", 0.1357, 0.3664, 0.1773], ["C", "2i", 0.175, 0.1058, 0.3154], ["C", "2i", 0.2265, 0.2509, 0.2514], ["C", "2i", 0.2336, 0.5156, 0.3716], ["C", "2i", 0.2406, 0.1141, 0.7379], ["C", "2i", 0.245, 0.6457, 0.4152], ["C", "2i", 0.2715, 0.0327, 0.8726], ["C", "2i", 0.3805, 0.4156, 0.2946], ["C", "2i", 0.3946, 0.9042, 0.8726], ["C", "2i", 0.402, 0.6792, 0.3834], ["C", "2i", 0.4129, 0.825, 0.0215], ["C", "2i", 0.4521, 0.419, 0.6951], ["C", "2i", 0.4617, 0.5491, 0.7399], ["H", "2i", -0.0199, 0.2033, 0.7831], ["H", "2i", -0.0083, 0.9667, 0.361], ["H", "2i", 0.0782, 0.5703, 0.882], ["H", "2i", 0.0632, 0.2952, 0.8671], ["H", "2i", 0.1207, 0.3357, 0.6588], ["H", "2i", 0.1109, 0.4901, 0.3981], ["H", "2i", 0.1714, 0.8294, 0.7646], ["H", "2i", 0.1292, 0.7199, 0.4774], ["H", "2i", 0.1777, 0.4781, 0.1246], ["H", "2i", 0.1907, 0.0708, 0.9847], ["H", "2i", 0.2451, 0.0164, 0.3727], ["H", "2i", 0.3101, 0.8741, 0.1209], ["H", "2i", 0.3288, 0.3958, 0.7199], ["H", "2i", 0.3475, 0.6261, 0.7986], ["H", "2i", 0.4113, 0.7786, 0.4208], ["H", "2i", 0.4137, 0.7003, 0.0408], ["H", "2i", 0.4671, 0.162, 0.9817], ["H", "2i", 0.4984, 0.1008, 0.3665], ["O", "2i", 0.3252, 0.0791, 0.6033], ["N", "2i", 0.3719, 0.2797, 0.2552], ["N", "2i", 0.4977, 0.1546, 0.2594]], "relaxed_in": "r²SCAN+rVV10", "starting_structure": "a measured one from the Crystallography Open Database"}, "values": {"band_gap_eV": 3.56, "gap_type": "direct", "valence_top_at": "zone-boundary point k = (0.5, 0, 0.5)", "conduction_bottom_at": "zone-boundary point k = (0.5, 0, 0.5)", "least_direct_gap_eV": 3.56, "band_gap_with_spin_orbit_eV": 3.56}, "ground_state": {"method": "r²SCAN+rVV10", "program": "dft", "energy_above_hull_meV_per_atom": 187, "band_gap_eV": 2.79, "magnetic_order": "none"}, "notes_on_the_results": {"notes": ["The conduction bands are as low at a point near k = (0.59, 0.28, 0.41), to within 0.01 eV.", "Spin–orbit coupling doesn't change the gap in r²SCAN on this structure, and so is taken not to change HSE06's.", "The remaining notes are on the crystal's structure and ground state.", "Its volume ends 7% smaller than in the measured structure from which it began. The calculation leaves out thermal and zero-point expansion."]}, "run_times": {"this_property": ["HSE06 single point with band energies (76 atoms, 18 k-points, bands at 7 k-points): 21 s on 32 vCPUs (AMD EPYC).", "r²SCAN single point, 2 runs (76 atoms): 5 s (18 k-points) and 44 s (80 k-points) on 16 vCPUs.", "r²SCAN single point with band energies, 3 runs (76 atoms, 18 k-points): from 10 s (bands at 30 k-points) to 21 s (bands at 97 k-points) on 16 vCPUs, summing to 50 s.", "r²SCAN+SOC single point with band energies (76 atoms, 18 k-points, with a search for the band edges over many further k-points): 27 s on 16 vCPUs (Intel Xeon).", "Together these used 45 vCPU-minutes.", "Of these, the runs added for a study of the band edges with spin–orbit coupling (methods run: r²SCAN, r²SCAN+SOC) used 34 vCPU-minutes.", "A calculation may also rest on runs that weren't added for it."]}}